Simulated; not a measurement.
{"formula": "Sc3Pd4Ga2", "space_group": "C2/m", "property": "optical response and colour of a metal", "method": {"name": "r²SCAN", "program": "dft", "known_error": "In our tests on 21 metals, its reflectance near 633 nm missed the measured one by 4 percentage points in the median, but by 19 to 28 in copper, TiN and AuAl₂, and in an earlier test by 38 in VN."}, "notes": ["The spectrum is that of independent particles, without local fields or spin–orbit coupling. The free electrons' damping isn't calculated, but taken as 0.1 eV. The transitions between bands are smeared by 0.1 eV, and their lifetimes, which would smooth peaks and dips, are left out.", "A reflectance is a flat surface's at normal incidence, and the colour is that of its mirror reflection in daylight. They and ε are means over polarisations. The film is free-standing and has that mean ε, and the sunlight is AM1.5G. The sphere is far smaller than the wavelength, and a value for a range is a mean over photon energy. The dip is the lowest clear local minimum from 390 to 750 nm, and its place is only rough.", "The lowest plasmon is taken as the first energy at which ε₁ rises through zero with an ε₂ under 2, or under 5 if that zero is sharp. The strongest peak of energy loss can lie far higher. Over 8 eV ε₁ often grazes zero, so the plasmon can be many eV wide, and another zero could have counted. Its energy hasn't been tested against measurement."], "structure": {"cell": {"a": 8.632, "b": 4.306, "c": 8.475, "beta": 92.33}, "sites": [["Sc", "2a", 0, 0, 0], ["Sc", "4i", 0.3652, 0, 0.5996], ["Pd", "4i", 0.0708, 0, 0.6442], ["Pd", "4i", 0.3048, 0, 0.9049], ["Ga", "4i", 0.3392, 0, 0.2076]], "relaxed_in": "r²SCAN", "starting_structure": "a calculated one from the Alexandria database"}, "values": {"unscreened_plasma_energy_of_free_electrons_eV": 3.39, "least_unscreened_plasma_energy_over_polarisations_eV": 2.49, "polarisation_of_plasmon_and_onset": "in the direction in which the crystal conducts best", "lowest_plasmon_eV": 12.56, "interband_onset_eV": null, "reflectance_percent": {"450 nm": 41, "550 nm": 41, "633 nm": 52, "650 nm": 55}, "permittivity_at_633_nm": {"ε1": -3.3, "ε2": 11}, "dip_in_reflectance": {"wavelength_nm": 510, "reflectance_percent": 38}, "interband_ε2": {"0.5 eV": 71, "0.75 eV": 57, "1 eV": 41, "1.25 eV": 25, "1.5 eV": 18, "2 eV": 10, "3 eV": 12, "5 eV": 9.1}, "plasmonic_quality_−ε1/ε2_at_633_nm": 0.3, "colour_CIELAB": {"L*": 71, "a*": 9, "b*": 1, "C*": 9}, "sunlight_absorbed_by_an_opaque_piece_percent": 43, "daylight_through_a_10_nm_film_percent": 40, "width_of_hyperbolic_range_eV": 0.0, "absorption_of_a_small_sphere_in_water_um2_per_um3": {"400 to 700 nm": 19, "700 to 1350 nm": 5.8}, "mean_interband_ε2_from_800_to_2500_nm": 41}, "ground_state": {"method": "r²SCAN", "program": "dft", "energy_above_hull_meV_per_atom": 85, "magnetic_order": "none"}, "notes_on_the_results": {"notes": ["The free electrons' plasma energy is 3.39 eV (4.4 along b, 3.0 at 32° from c and 2.5 at 35° from a). The plasmon is given for light polarised in the direction in which the crystal conducts best. That polarisation's ε₁ first rises through zero at 2.19 eV, but with an ε₂ of 7.2 that is too damped to count as a plasmon. The lowest zero that is sharp, or has little loss, is the plasmon at 12.56 eV.", "Up to 8 eV, the mean ε₂ of the transitions between bands has a local peak of 13 at 2.9 eV. For light polarised in the direction in which the crystal conducts best, the ε₂ of the transitions between bands is already over 1 at 0.3 eV, the lowest energy that is looked at, so no onset is given. A clear window, in which it stays under 1 just above the plasmon, is looked for only where the plasmon lies under 5 eV.", "At 633 nm, depending on the polarisation, the reflectance runs from 48 to 56%, a contrast of 8 points.", "Between 0.5 and 5 eV, a small sphere of it in water absorbs with its most prominent peak at 2.06 eV, where its cross-section for each volume is 22 μm² per μm³ and ε is −2.1 + 7.0i for the polarisation that absorbs most. By 5 eV that cross-section has risen further, to 56. The sphere's plasmon needs ε₁ near −3.5 and a small ε₂.", "From 3.78 eV to 4.68 eV, ε₁ is negative for one polarisation and positive for another, and that is the widest of several such stretches. But to count as hyperbolic it has to be larger in size than ε₂ in both, and no such range is 0.05 eV wide. Within that stretch it comes nearest at 4.40 eV, where ε is −1.2 + 12i at 23° from a and 1.1 + 11i along b."]}, "run_times": {"this_property": ["r²SCAN single point with independent-particle optics (9 atoms, 384 k-points, 192-point k-mesh for the optics, 149 bands, k·p interpolation between the k-points): 2.1 min on 4 vCPUs (AMD EPYC)."]}}